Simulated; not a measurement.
{"formula": "C12H12Br2N8", "space_group": "C2/c", "property": "refractive index and optical absorption", "method": {"name": "r²SCAN+rVV10 by independent particles, moved to HSE06's gap, without excitons, local fields, phonons or spin–orbit coupling", "program": "dft", "known_error": "In our tests on three crystals of molecules or rare-gas atoms the refractive index was 6 to 9% too high, partly because their relaxed cells are denser than the measured ones."}, "notes": ["Local fields, which are strong in a molecule or a molecular ion, would lower the index most along its bonds, and can halve the birefringence.", "The onsets rest on HSE06's gap, which is too narrow in such crystals, and leave out excitons, which lower a real edge and so take back much of that error, or reverse it. In our two tests, that gap lay 0.3 and 0.4 eV above the measured edge of absorption.", "Coordinates of k are in the reciprocal axes of the conventional cell.", "The remaining notes are on the crystal's structure and ground state.", "In a crystal of molecules, the gap in r²SCAN+rVV10 was typically 35 to 45% narrower than by G₀W₀ in our tests."], "structure": {"cell": {"a": 15.506, "b": 11.132, "c": 8.775, "beta": 100.82}, "sites": [["C", "4e", 0, 0.0809, 0.25], ["C", "4e", 0, 0.8303, 0.25], ["C", "8f", 0.0598, 0.0189, 0.3592], ["C", "8f", 0.0594, 0.1067, 0.8608], ["C", "8f", 0.1199, 0.1689, 0.9821], ["C", "8f", 0.1298, 0.4578, 0.2813], ["C", "8f", 0.2056, 0.4089, 0.2152], ["H", "4e", 0, 0.1781, 0.25], ["H", "4e", 0, 0.7328, 0.25], ["H", "8f", 0.0697, 0.4606, 0.1945], ["H", "8f", 0.1062, 0.0672, 0.4452], ["H", "8f", 0.1453, 0.4543, 0.8327], ["H", "8f", 0.223, 0.4741, 0.1328], ["H", "8f", 0.2369, 0.1087, 0.6957], ["N", "8f", 0.1163, 0.2854, 0.0157], ["N", "8f", 0.1827, 0.2965, 0.1338], ["N", "8f", 0.1868, 0.1132, 0.0778], ["N", "8f", 0.2257, 0.1953, 0.1734], ["Br", "8f", 0.1042, 0.3539, 0.4484]], "relaxed_in": "r²SCAN+rVV10", "starting_structure": "a measured one from the Crystallography Open Database"}, "values": {"refractive_index_at_long_wavelengths": 1.78, "electronic_permittivity": 3.17, "refractive_index_at_589_nm": 1.83, "refractive_index_at_589_nm_by_polarisation": {"at 34° from a": 1.61, "along b": 1.91, "at 45° from c": 1.95}, "birefringence_at_long_wavelengths": 0.292, "birefringence_at_589_nm": 0.335, "abbe_number": 22, "onset_of_direct_absorption_at_1_per_μm_eV": 4.31, "onset_above_band_gap_eV": 0.14, "onset_of_direct_absorption_at_10_per_μm_eV": 4.53, "direct_absorption_at_589_nm_per_μm": 0, "efficiency_of_an_ideal_solar_cell_0.5_μm_thick_by_direct_absorption_percent": 0.0}, "ground_state": {"method": "r²SCAN+rVV10", "program": "dft", "energy_above_hull_meV_per_atom": 337, "magnetic_order": "none"}, "notes_on_the_results": {"notes": ["Every transition is moved up by 0.73 eV, which makes the least direct gap 4.17 eV, as in HSE06. That is also its band gap.", "The transition across r²SCAN+rVV10's least direct gap, at the zone-boundary point k = (1, 0, 0), is forbidden or nearly so: its Kane energy 2|p|²/m is under 0.01 eV. The first transition at that point whose mean Kane energy is 1 eV or more lies 0.43 eV higher.", "Some polarisation reaches 1 per μm at 4.27 eV, and at 4.94 eV all of them do, a spread of 0.68 eV. The first polarisation lies at 30° from c and the last at 33° from a, 76° apart.", "Up to 11 eV, the mean ε₂, smoothed by 0.1 eV, has peaks of 3.7 at 4.9 eV, 2.4 at 7.3 eV and 2.7 at 9.2 eV.", "The remaining notes are on the crystal's structure and ground state.", "Its volume ends 6% smaller than in the measured structure from which it began. The calculation leaves out thermal and zero-point expansion."]}, "run_times": {"this_property": ["HSE06 single point with band energies (68 atoms, 9 k-points, bands at 6 k-points): 55 s on 16 vCPUs (AMD EPYC).", "r²SCAN+rVV10 single point with independent-particle optics (68 atoms, 24 k-points, 12-point k-mesh for the optics, 287 bands, k·p interpolation between the k-points): 62 s on 16 vCPUs (Intel Xeon).", "r²SCAN+rVV10 single point with independent-particle optics (68 atoms, 24 k-points, 1 k-point for the optics, 98 empty bands): 47 s on 16 vCPUs (Intel Xeon).", "Together these used 44 vCPU-minutes."]}}